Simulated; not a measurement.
{"formula": "Nd3NiGaS7", "space_group": "P6_3", "property": "Bader charges", "method": {"name": "r²SCAN, with Bader's analysis of the density", "program": "our DFT code", "known_error": "In our tests on ten compounds of lanthanides with 4f in the core, our DFT code's charge on the lanthanide was 0.03 to 0.08 e higher than VASP's, and no other element's differed by more."}, "notes": ["A Bader charge is not an oxidation state: in a salt it's usually smaller, and in an alloy it also counts how the atoms share the space.", "Our own script averages the atoms' charges, and gives any maximum of the density on a bond between two like atoms of a non-metal or metalloid to those atoms.", "The remaining notes are on the crystal's structure and ground state.", "Nd is calculated as trivalent, with its 4f electrons held in the core, so their moment and levels are left out. Its PAW file is pslibrary's, regenerated with an added f projector that was set by agreement with VASP.", "r²SCAN can choose the wrong magnetic order, or give one to a crystal that really has none."], "caution": "The crystal's structure or ground state is in some doubt; see the notes after the results.", "structure": {"cell": {"a": 9.881, "c": 6.208}, "sites": [["Nd", "6c", 0.1554, 0.3757, 0], ["Ni", "2a", 0, 0, 0.3222], ["Ga", "2b", "1/3", "2/3", 0.4235], ["S", "2b", "1/3", "2/3", 0.7846], ["S", "6c", 0.0915, 0.5686, 0.2765], ["S", "6c", 0.0962, 0.2265, 0.5836]], "relaxed_in": "r²SCAN", "starting_structure": "a calculated one from the Materials Project"}, "values": {"mean_charges_e": {"Nd": 1.99, "Ni": 0.82, "Ga": 1.32, "S": -1.16}, "mean_basin_volumes_Å3": {"Nd": 18.7, "Ni": 10.6, "Ga": 11.7, "S": 26.3}}, "ground_state": {"method": "r²SCAN", "program": "our DFT code", "energy_above_hull_meV_per_atom": 0, "magnetic_order_without_4f_moments": "antiferromagnetic"}, "notes_on_the_results": {"notes": ["The remaining notes are on the crystal's structure and ground state.", "Without a U, the gap in r²SCAN of a compound with moments on an open d shell can be several times too narrow."]}, "run_times": {"this_property": ["Our DFT code, r²SCAN single point with Bader charges (24 atoms, 96 k-points, spin-polarised): 49 s on 16 vCPUs (AMD EPYC)."]}}